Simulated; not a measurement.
{"formula": "TlSrPO4", "space_group": "P2_1/m", "property": "electric field gradients and quadrupole couplings", "method": {"name": "r²SCAN+rVV10", "program": "dft", "known_error": "In our tests on 74 crystals, 83 quadrupole couplings of various elements lay typically 10% from the measured ones, and within 25% four times in five, though small ones can be far off."}, "notes": ["The gradients are for atoms at rest. Vzz is the tensor's principal value of largest size. A coupling is the size of eQVzz/h, for the isotope's tabulated quadrupole moment Q (Stone, IAEA, INDC(NDS)-0833, 2021). A site's number counts its element's sites in the structure's order.", "Spin–orbit coupling is left out, which can move the gradients at and beside Tl. In our tests it moved some heavy elements' by next to nothing, and Bi's in Bi₂Se₃ by over half.", "We haven't compared a gradient at Tl with measurement, so the known error doesn't cover it.", "The remaining notes are on the crystal's structure and ground state.", "The gap in r²SCAN+rVV10 is typically 20 to 30% too narrow, by our tests.", "With spin–orbit coupling a gap in r²SCAN+rVV10 is usually too narrow, so it needn't be nearer the real one than the gap without."], "structure": {"cell": {"a": 6.137, "b": 5.413, "c": 7.454, "beta": 105.77}, "sites": [["Tl", "2e", 0.25, 0.25, 0.0832], ["Sr", "2e", 0.2484, 0.25, 0.5865], ["P", "2e", 0.7708, 0.25, 0.6625], ["O", "2e", 0.6312, 0.25, 0.8055], ["O", "2e", 0.6118, 0.25, 0.4617], ["O", "4f", 0.0733, 0.5199, 0.3106]], "relaxed_in": "r²SCAN+rVV10", "starting_structure": "a calculated one from the Alexandria database"}, "values": {"sites": {"Tl": {"Vzz_1e21_V_per_m2": 15.2, "asymmetry": 0.2}, "Sr": {"Vzz_1e21_V_per_m2": -6.32, "asymmetry": 0.21, "isotope": "87Sr", "quadrupole_coupling_size_MHz": 46.6, "highest_NQR_line_MHz": 7.74}, "P": {"Vzz_1e21_V_per_m2": -0.67, "asymmetry": 0.75}, "O1": {"Vzz_1e21_V_per_m2": 7.22, "asymmetry": 0.22, "Vzz_axis": "towards a neighbouring P", "isotope": "17O", "quadrupole_coupling_size_MHz": 4.47, "highest_NQR_line_MHz": 1.33}, "O2": {"Vzz_1e21_V_per_m2": 7.77, "asymmetry": 0.05, "Vzz_axis": "towards a neighbouring P", "isotope": "17O", "quadrupole_coupling_size_MHz": 4.81, "highest_NQR_line_MHz": 1.44}, "O3": {"Vzz_1e21_V_per_m2": 6.81, "asymmetry": 0.24, "Vzz_axis": "towards a neighbouring P", "isotope": "17O", "quadrupole_coupling_size_MHz": 4.22, "highest_NQR_line_MHz": 1.25}}}, "ground_state": {"method": "r²SCAN+rVV10", "program": "dft", "energy_above_hull_meV_per_atom": 84, "magnetic_order": "none"}, "notes_on_the_results": {"notes": ["By Löwdin's projections, O1's p orbital along the axis of Vzz holds 1.56 electrons, and the two across it 1.75 each on average; O2's p orbital along the axis of Vzz holds 1.55 electrons, and the two across it 1.76 each on average; O3's p orbital along the axis of Vzz holds 1.56 electrons, and the two across it 1.74 each on average. These counts move charge from anions to cations, so they compare only between sites with like neighbours, and to about 0.03 electron. In our tests such counts followed large changes of a gradient, but not always those of about 10%."]}, "run_times": {"this_property": ["r²SCAN+rVV10 single point with electric field gradients (14 atoms, 160 k-points): 5 s on 16 vCPUs (AMD EPYC).", "r²SCAN+rVV10 single point (14 atoms, 160 k-points): 17 s on 16 vCPUs (Intel Xeon).", "Together these used 5.9 vCPU-minutes."]}}